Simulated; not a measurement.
{"formula": "BaInOsO6", "space_group": "P312", "property": "effective masses", "method": {"name": "r²SCAN without spin–orbit coupling or phonons, as the bare bands' conductivity masses, averaged over each edge's carriers at 300 K", "program": "The DFT code and BoltzTraP2 26.3.1"}, "notes": ["A carrier's mass is the harmonic mean over directions.", "The distance to the next band is the least at one k-point, among the states within 0.1 eV of the edge.", "The masses are averaged over magnetic domains.", "Spin–orbit coupling on its heavy atoms can change the masses markedly.", "The moments are held in their order, which a real crystal may have lost at 300 K. Another order, even of nearly the same energy, can halve or double a heavy mass.", "The remaining notes are on the crystal's structure and ground state.", "The magnetic orders were compared without spin–orbit coupling, which is strong on Os, and can change which is lowest.", "r²SCAN can choose the wrong magnetic order, or give one to a crystal that really has none."], "caution": "Some of these results are doubtful; see the notes after them.", "structure": {"cell": {"a": 5.49, "c": 5.488}, "sites": [["Ba", "1a", 0, 0, 0], ["In", "1d", "1/3", "2/3", 0.5], ["Os", "1f", "2/3", "1/3", 0.5], ["O", "6l", 0.4125, 0.0352, 0.7004]], "relaxed_in": "r²SCAN", "starting_structure": "a calculated one from the Alexandria database"}, "values": {"electron_mass_mₑ": 3.7, "electron_masses_by_direction_mₑ": {"in the ab plane": 2.8, "along c": 11}, "electron_density_of_states_mass_mₑ": 4.5, "effective_density_of_conduction_states_at_300_K_per_cm3": 2.4e+20, "distance_to_the_next_conduction_band_of_its_spin_eV": 0.08, "hole_mass_mₑ": 2.8, "hole_masses_by_direction_mₑ": {"in the ab plane": 2.4, "along c": 4.7}, "hole_density_of_states_mass_mₑ": 2.4, "effective_density_of_valence_states_at_300_K_per_cm3": 9.4e+19, "distance_to_the_next_valence_band_of_its_spin_eV": 1.37}, "ground_state": {"method": "r²SCAN", "program": "dft", "energy_above_hull_meV_per_atom": 75, "magnetic_order": "antiferromagnetic"}, "notes_on_the_results": {"notes": ["The gap of these bands, 0.21 eV, is well under HSE06's, 1.34, but HSE06 can overstate the gaps of such compounds, so either may be the nearer.", "The real crystal may be a metal, without these band edges.", "The magnetic cell is twice as large as the crystal's primitive cell. That folds the bands, so the next band can be the same one, brought from another wavevector.", "The remaining notes are on the crystal's structure and ground state.", "In its magnetic order, a distortion shifts atoms by up to 0.01 Å, which is averaged out in the structure that is given.", "Without a U, the gap in r²SCAN of a compound with moments on an open d shell can be several times too narrow."], "on_the_method": {"known_error": "We have no test on magnets or on bands as narrow as its electrons', whose masses depend strongly on the functional, and whose real carriers often hop as small polarons."}}, "run_times": {"this_property": ["r²SCAN single point with band energies, 5 runs (18 atoms, 384 k-points, spin-polarised): from 43 s (bands at 72 k-points) to 2.8 min (bands at 289 k-points) on 16 vCPUs, summing to 8.7 min.", "BoltzTraP2, band interpolation and Boltzmann transport (18 atoms, 10 bands, 326 irreducible k-points): 6 s on 4 vCPUs (AMD EPYC).", "Together these used 2.3 vCPU-hours."]}}